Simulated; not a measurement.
{"material": "monolayer BiOBr on Ag(100)", "family": "contacts to monolayer semiconductors", "design": {"channel": "BiOBr", "contact": "Ag", "face": "(100)"}, "system": "monolayer BiOBr on Ag(100)", "channel": "BiOBr", "contact": "Ag", "contact_structure": "fcc", "contact_face": "(100)", "method": "One unstrained sheet on a slab of the contact, relaxed in r²SCAN+rVV10 by our DFT code, with 0.1 eV of Gaussian smearing, from a structure that the learned potential PET-MAD had chosen and relaxed. The Fermi level and the electrostatic potential are from r²SCAN+rVV10 single points in our DFT code. The work of separation is from r²SCAN+rVV10 single points on the whole and its two parts, in our DFT code. The free sheet's HSE06 band edges, from our DFT code, with spin–orbit shifts from HSE06 runs with and without the coupling in our DFT code, are placed by the electrostatic potential at the sheet's innermost atoms. The values are the cells' weighted mean. The sheet can shift the work function even of this contact's underside, so that is taken from a single point on each bare slab, with the contact's atoms left in place, in r²SCAN+rVV10 in our DFT code. The change in the vacuum level is counted from that bare underside too, so it includes any change that the sheet makes by moving the contact's top atoms. The check against measurements used spin–orbit shifts from r²SCAN+rVV10 in VASP, and wasn't repeated with the shifts that are used here.", "check_against_measurements": {"summary": "Against published spectra of 18 monolayers on clean conductors (such as those of Bruix et al.), hole barriers were 0.20 eV off (root mean square, and 0.64 at worst), and the change from one channel to another 0.13 eV off, while three monolayer transistors' electron barriers (Xing et al. and Liu et al.) were 0.16 to 0.63 eV under the calculated ones. The change from one contact to another is much less sure: in those spectra it was 0.23 eV off, no better than predicting no change (0.20), and in devices, mostly of thicker flakes that were calculated as one sheet, it was 0.34 eV off against 0.42, a gain that rests on one laboratory's series, with only 5 of 14 large calculated changes measured at half their size or more. One more measured contact gave no result, as its relaxation didn't settle. A later comparison, with one spectrum each of MoSSe, WSSe, PtTe₂, phosphorene, arsenene and PbI₂ (such as that of Sakano et al.), was worse: their hole barriers were 0.38 eV off (0.73 for phosphorene), and a change of channel 0.41 eV, against 0.73 for predicting none. Beyond those, only the dichalcogenides of Mo and W, PtSe₂, InSe and GaSe were compared. The other properties, the metallic compounds and most of the other contacts weren't.", "properties": {"electron barrier": {"bar": "missed, with an error of 0.23 eV in a change of contact in spectra, against 0.20 for predicting no change, though it met the bar in devices and, over all the spectra, for a change of channel", "least_change_taken_as_resolved": "0.45 eV"}, "hole barrier": {"bar": "missed, with an error of 0.23 eV in a change of contact in spectra, against 0.20 for predicting no change, though it met the bar in devices and, over all the spectra, for a change of channel", "least_change_taken_as_resolved": "0.45 eV"}}, "failed": {"a barrier's change between two contacts, against spectra": "an error in a change of 0.23 eV, against a bar of 0.40 and 0.20 for predicting no change, though it beat that against devices"}}, "limits": "This is an ideal, clean and static contact to an undoped sheet, unlike a metal that is evaporated straight onto one. The free sheet's edges are moved rigidly, which leaves out the contact's screening of the gap and the mixing of their states. Barriers read from transistors can be far lower. Only pure Fe, Co and Ni have spin, and no charge density wave is looked for, though a contact's free top layer can relax into one. A thin slab's work function and the change in its vacuum level swing with its thickness, and the sheet can settle differently on each slab. Here the two slabs' changes are 0.04 eV apart (1.0% of the work function).", "caution": "Some of these results are doubtful; see the notes after them.", "definitions": "The electron barrier is the sheet's conduction edge less the Fermi level, and the hole barrier the Fermi level less its valence edge. The spacing is between the two facing planes of atoms. The work of separation parts the two without letting either relax.", "free_sheet": {"structure": "matlockite type", "lattice_A": [3.898, 3.898], "ionisation_energy_eV": 7.879, "electron_affinity_eV": 4.886}, "values": {"electron_barrier_eV": -0.578, "hole_barrier_eV": 3.572, "work_function_of_slab_underside_eV": 4.251, "vacuum_level_change_on_adding_sheet_eV": 0.099, "rigid_work_of_separation_J_per_m2": 0.427, "spacing_between_outer_planes_A": 2.866}, "cells": [{"contact_thickness": "5 planes", "contact_strains": [0.0081, 0.0081], "area_A2": 75.99, "weight": 0.5, "values": {"electron_barrier_eV": -0.582, "hole_barrier_eV": 3.576, "work_function_of_slab_underside_eV": 4.219, "vacuum_level_change_on_adding_sheet_eV": 0.121, "rigid_work_of_separation_J_per_m2": 0.427, "spacing_between_outer_planes_A": 2.866}, "largest_force_eV_per_A": 0.009, "structure_from_learned_potential": {"cell_A": [[3.898, 7.797, 0.0], [-7.797, 3.898, 0.0], [0.0, 0.0, 30.667]], "symbols": ["Bi", "Br", "Bi", "O", "O", "Br", "Bi", "Br", "Bi", "O", "O", "Br", "Bi", "Br", "Bi", "O", "O", "Br", "Bi", "Br", "Bi", "O", "O", "Br", "Bi", "Br", "Bi", "O", "O", "Br", "Ag", "Ag", "Ag", "Ag", "Ag", "Ag", "Ag", "Ag", "Ag", "Ag", "Ag", "Ag", "Ag", "Ag", "Ag", "Ag", "Ag", "Ag", "Ag", "Ag", "Ag", "Ag", "Ag", "Ag", "Ag", "Ag", "Ag", "Ag", "Ag", "Ag", "Ag", "Ag", "Ag", "Ag", "Ag", "Ag", "Ag", "Ag", "Ag", "Ag", "Ag", "Ag", "Ag", "Ag", "Ag"], "positions_A": [[-7.844, 13.79, 22.083], [-5.892, 15.737, 23.667], [-5.898, 15.736, 19.595], [-7.844, 15.736, 20.8], [-5.894, 13.788, 20.803], [-7.842, 13.784, 17.861], [-7.847, 17.689, 22.082], [-5.894, 19.634, 23.667], [-5.893, 19.638, 19.596], [-7.845, 19.636, 20.804], [-5.894, 17.686, 20.803], [-7.835, 17.684, 17.899], [-3.946, 9.892, 22.082], [-1.995, 11.838, 23.667], [-1.999, 11.84, 19.583], [-3.944, 11.839, 20.798], [-1.996, 9.891, 20.801], [-3.962, 9.894, 17.865], [-3.945, 13.788, 22.081], [-1.995, 15.737, 23.667], [-1.998, 15.736, 19.586], [-3.942, 15.738, 20.803], [-1.995, 13.785, 20.797], [-3.927, 13.794, 17.868], [-3.943, 17.687, 22.082], [-1.995, 19.635, 23.667], [-1.994, 19.633, 19.587], [-3.945, 19.638, 20.801], [-1.995, 17.69, 20.799], [-3.948, 17.689, 17.921], [-2.591, 7.799, 15.105], [0.005, 6.507, 15.124], [2.596, 5.186, 15.129], [-3.898, 5.188, 15.123], [-1.305, 3.9, 15.108], [1.307, 2.61, 15.131], [-5.205, 2.609, 15.13], [-2.59, 1.292, 15.124], [0.001, 0.002, 15.131], [-3.249, 9.746, 13.125], [-0.65, 8.447, 13.125], [1.949, 7.147, 13.125], [-4.548, 7.147, 13.125], [-1.949, 5.848, 13.125], [0.65, 4.548, 13.125], [-5.848, 4.548, 13.125], [-3.249, 3.249, 13.125], [-0.65, 1.949, 13.125], [0.0, 0.0, 11.065], [-5.198, 2.599, 11.065], [-2.599, 1.3, 11.065], [2.599, 5.198, 11.065], [-2.599, 7.797, 11.065], [0.0, 6.497, 11.065], [1.3, 2.599, 11.065], [-3.898, 5.198, 11.065], [-1.3, 3.898, 11.065], [-0.65, 1.949, 9.002], [-5.848, 4.548, 9.002], [-3.249, 3.249, 9.002], [1.949, 7.147, 9.002], [-3.249, 9.746, 9.002], [-0.65, 8.447, 9.002], [0.65, 4.548, 9.002], [-4.548, 7.147, 9.002], [-1.949, 5.848, 9.002], [-1.3, 3.898, 7.0], [1.3, 2.599, 7.0], [-3.898, 5.198, 7.0], [-2.599, 1.3, 7.0], [0.0, 0.0, 7.0], [-5.198, 2.599, 7.0], [0.0, 6.497, 7.0], [2.599, 5.198, 7.0], [-2.599, 7.797, 7.0]]}, "structure_after_dft": {"cell_A": [[3.898, 7.797, 0.0], [-7.797, 3.898, 0.0], [0.0, 0.0, 30.667]], "symbols": ["Bi", "Br", "Bi", "O", "O", "Br", "Bi", "Br", "Bi", "O", "O", "Br", "Bi", "Br", "Bi", "O", "O", "Br", "Bi", "Br", "Bi", "O", "O", "Br", "Bi", "Br", "Bi", "O", "O", "Br", "Ag", "Ag", "Ag", "Ag", "Ag", "Ag", "Ag", "Ag", "Ag", "Ag", "Ag", "Ag", "Ag", "Ag", "Ag", "Ag", "Ag", "Ag", "Ag", "Ag", "Ag", "Ag", "Ag", "Ag", "Ag", "Ag", "Ag", "Ag", "Ag", "Ag", "Ag", "Ag", "Ag", "Ag", "Ag", "Ag", "Ag", "Ag", "Ag", "Ag", "Ag", "Ag", "Ag", "Ag", "Ag"], "positions_A": [[-7.844, 13.787, 22.093], [-5.894, 15.735, 23.674], [-5.897, 15.734, 19.599], [-7.844, 15.734, 20.832], [-5.894, 13.787, 20.834], [-7.846, 13.784, 17.954], [-7.843, 17.685, 22.093], [-5.896, 19.635, 23.674], [-5.893, 19.638, 19.599], [-7.845, 19.634, 20.834], [-5.895, 17.685, 20.833], [-7.837, 17.678, 17.975], [-3.946, 9.888, 22.094], [-1.997, 11.837, 23.674], [-1.998, 11.84, 19.598], [-3.945, 11.838, 20.832], [-1.998, 9.89, 20.833], [-3.96, 9.887, 17.954], [-3.945, 13.788, 22.094], [-1.996, 15.736, 23.674], [-1.997, 15.735, 19.598], [-3.944, 15.737, 20.834], [-1.995, 13.784, 20.832], [-3.932, 13.795, 17.954], [-3.946, 17.686, 22.092], [-1.996, 19.636, 23.674], [-1.993, 19.633, 19.599], [-3.946, 19.637, 20.832], [-1.997, 17.688, 20.833], [-3.949, 17.691, 17.985], [-2.593, 7.801, 15.086], [0.002, 6.507, 15.1], [2.594, 5.188, 15.101], [-3.898, 5.187, 15.103], [-1.307, 3.899, 15.087], [1.305, 2.606, 15.103], [-5.21, 2.604, 15.103], [-2.588, 1.294, 15.099], [0.0, 0.002, 15.101], [-3.249, 9.746, 13.096], [-0.65, 8.447, 13.096], [1.949, 7.147, 13.096], [-4.548, 7.147, 13.096], [-1.949, 5.848, 13.096], [0.65, 4.548, 13.096], [-5.848, 4.548, 13.096], [-3.249, 3.249, 13.096], [-0.65, 1.949, 13.096], [0.0, 0.0, 11.041], [-5.198, 2.599, 11.041], [-2.599, 1.3, 11.041], [2.599, 5.198, 11.041], [-2.599, 7.797, 11.041], [0.0, 6.497, 11.041], [1.3, 2.599, 11.041], [-3.898, 5.198, 11.041], [-1.3, 3.898, 11.041], [-0.65, 1.949, 8.99], [-5.848, 4.548, 8.99], [-3.249, 3.249, 8.99], [1.949, 7.147, 8.99], [-3.249, 9.746, 8.99], [-0.65, 8.447, 8.99], [0.65, 4.548, 8.99], [-4.548, 7.147, 8.99], [-1.949, 5.848, 8.99], [-1.3, 3.898, 6.988], [1.3, 2.599, 6.988], [-3.898, 5.198, 6.988], [-2.599, 1.3, 6.988], [0.0, 0.0, 6.988], [-5.198, 2.599, 6.988], [0.0, 6.497, 6.988], [2.599, 5.198, 6.988], [-2.599, 7.797, 6.988]]}}, {"contact_thickness": "6 planes", "contact_strains": [0.0081, 0.0081], "area_A2": 75.99, "weight": 0.5, "values": {"electron_barrier_eV": -0.574, "hole_barrier_eV": 3.568, "work_function_of_slab_underside_eV": 4.282, "vacuum_level_change_on_adding_sheet_eV": 0.078, "rigid_work_of_separation_J_per_m2": 0.428, "spacing_between_outer_planes_A": 2.866}, "largest_force_eV_per_A": 0.025, "structure_from_learned_potential": {"cell_A": [[3.898, 7.797, 0.0], [-7.797, 3.898, 0.0], [0.0, 0.0, 32.717]], "symbols": ["Bi", "Br", "Bi", "O", "O", "Br", "Bi", "Br", "Bi", "O", "O", "Br", "Bi", "Br", "Bi", "O", "O", "Br", "Bi", "Br", "Bi", "O", "O", "Br", "Bi", "Br", "Bi", "O", "O", "Br", "Ag", "Ag", "Ag", "Ag", "Ag", "Ag", "Ag", "Ag", "Ag", "Ag", "Ag", "Ag", "Ag", "Ag", "Ag", "Ag", "Ag", "Ag", "Ag", "Ag", "Ag", "Ag", "Ag", "Ag", "Ag", "Ag", "Ag", "Ag", "Ag", "Ag", "Ag", "Ag", "Ag", "Ag", "Ag", "Ag", "Ag", "Ag", "Ag", "Ag", "Ag", "Ag", "Ag", "Ag", "Ag", "Ag", "Ag", "Ag", "Ag", "Ag", "Ag", "Ag", "Ag", "Ag"], "positions_A": [[-7.844, 13.784, 24.132], [-5.891, 15.731, 25.715], [-5.897, 15.73, 21.644], [-7.844, 15.729, 22.848], [-5.893, 13.782, 22.853], [-7.841, 13.777, 19.911], [-7.847, 17.682, 24.131], [-5.894, 19.627, 25.715], [-5.893, 19.632, 21.645], [-7.845, 19.63, 22.854], [-5.894, 17.68, 22.853], [-7.832, 17.676, 19.95], [-3.946, 9.887, 24.129], [-1.994, 11.831, 25.717], [-1.998, 11.834, 21.63], [-3.943, 11.834, 22.846], [-1.996, 9.885, 22.85], [-3.963, 9.887, 19.915], [-3.944, 13.781, 24.129], [-1.994, 15.73, 25.715], [-1.997, 15.73, 21.634], [-3.94, 15.732, 22.853], [-1.993, 13.778, 22.845], [-3.924, 13.79, 19.919], [-3.942, 17.682, 24.131], [-1.994, 19.629, 25.716], [-1.994, 19.628, 21.634], [-3.945, 19.633, 22.85], [-1.995, 17.685, 22.847], [-3.948, 17.684, 19.969], [-2.593, 7.798, 17.153], [0.003, 6.506, 17.174], [2.594, 5.187, 17.176], [-3.9, 5.19, 17.172], [-1.307, 3.9, 17.156], [1.304, 2.61, 17.178], [-5.207, 2.609, 17.176], [-2.594, 1.292, 17.171], [-0.002, 0.002, 17.176], [-3.249, 9.746, 15.172], [-0.65, 8.447, 15.172], [1.949, 7.147, 15.172], [-4.548, 7.147, 15.172], [-1.949, 5.848, 15.172], [0.65, 4.548, 15.172], [-5.848, 4.548, 15.172], [-3.249, 3.249, 15.172], [-0.65, 1.949, 15.172], [0.0, 0.0, 13.114], [-5.198, 2.599, 13.114], [-2.599, 1.3, 13.114], [2.599, 5.198, 13.114], [-2.599, 7.797, 13.114], [0.0, 6.497, 13.114], [1.3, 2.599, 13.114], [-3.898, 5.198, 13.114], [-1.3, 3.898, 13.114], [-0.65, 1.949, 11.063], [-5.848, 4.548, 11.063], [-3.249, 3.249, 11.063], [1.949, 7.147, 11.063], [-3.249, 9.746, 11.063], [-0.65, 8.447, 11.063], [0.65, 4.548, 11.063], [-4.548, 7.147, 11.063], [-1.949, 5.848, 11.063], [-1.3, 3.898, 9.005], [1.3, 2.599, 9.005], [-3.898, 5.198, 9.005], [-2.599, 1.3, 9.005], [0.0, 0.0, 9.005], [-5.198, 2.599, 9.005], [0.0, 6.497, 9.005], [2.599, 5.198, 9.005], [-2.599, 7.797, 9.005], [-1.949, 5.848, 7.0], [0.65, 4.548, 7.0], [-4.548, 7.147, 7.0], [-3.249, 3.249, 7.0], [-0.65, 1.949, 7.0], [-5.848, 4.548, 7.0], [-0.65, 8.447, 7.0], [1.949, 7.147, 7.0], [-3.249, 9.746, 7.0]]}, "structure_after_dft": {"cell_A": [[3.898, 7.797, 0.0], [-7.797, 3.898, 0.0], [0.0, 0.0, 32.717]], "symbols": ["Bi", "Br", "Bi", "O", "O", "Br", "Bi", "Br", "Bi", "O", "O", "Br", "Bi", "Br", "Bi", "O", "O", "Br", "Bi", "Br", "Bi", "O", "O", "Br", "Bi", "Br", "Bi", "O", "O", "Br", "Ag", "Ag", "Ag", "Ag", "Ag", "Ag", "Ag", "Ag", "Ag", "Ag", "Ag", "Ag", "Ag", "Ag", "Ag", "Ag", "Ag", "Ag", "Ag", "Ag", "Ag", "Ag", "Ag", "Ag", "Ag", "Ag", "Ag", "Ag", "Ag", "Ag", "Ag", "Ag", "Ag", "Ag", "Ag", "Ag", "Ag", "Ag", "Ag", "Ag", "Ag", "Ag", "Ag", "Ag", "Ag", "Ag", "Ag", "Ag", "Ag", "Ag", "Ag", "Ag", "Ag", "Ag"], "positions_A": [[-7.843, 13.781, 24.111], [-5.893, 15.729, 25.692], [-5.896, 15.728, 21.616], [-7.843, 15.729, 22.852], [-5.893, 13.781, 22.853], [-7.845, 13.778, 19.984], [-7.842, 17.68, 24.111], [-5.895, 19.63, 25.692], [-5.892, 19.632, 21.617], [-7.844, 19.628, 22.854], [-5.894, 17.679, 22.853], [-7.836, 17.67, 20.002], [-3.944, 9.882, 24.112], [-1.996, 11.831, 25.691], [-1.997, 11.834, 21.616], [-3.944, 11.832, 22.852], [-1.996, 9.884, 22.853], [-3.959, 9.88, 19.983], [-3.944, 13.782, 24.112], [-1.995, 15.73, 25.691], [-1.996, 15.73, 21.616], [-3.943, 15.731, 22.854], [-1.994, 13.779, 22.853], [-3.931, 13.789, 19.983], [-3.945, 17.68, 24.11], [-1.995, 19.63, 25.692], [-1.992, 19.626, 21.616], [-3.944, 19.63, 22.853], [-1.996, 17.682, 22.853], [-3.947, 17.686, 20.011], [-2.592, 7.801, 17.117], [0.0, 6.506, 17.128], [2.594, 5.187, 17.129], [-3.897, 5.188, 17.131], [-1.308, 3.898, 17.118], [1.305, 2.606, 17.13], [-5.21, 2.604, 17.13], [-2.587, 1.293, 17.127], [0.0, 0.002, 17.13], [-3.249, 9.746, 15.148], [-0.65, 8.447, 15.148], [1.949, 7.147, 15.148], [-4.548, 7.147, 15.148], [-1.949, 5.848, 15.148], [0.65, 4.548, 15.148], [-5.848, 4.548, 15.148], [-3.249, 3.249, 15.148], [-0.65, 1.949, 15.148], [0.0, 0.0, 13.11], [-5.198, 2.599, 13.11], [-2.599, 1.3, 13.11], [2.599, 5.198, 13.11], [-2.599, 7.797, 13.11], [0.0, 6.497, 13.11], [1.3, 2.599, 13.11], [-3.898, 5.198, 13.11], [-1.3, 3.898, 13.11], [-0.65, 1.949, 11.059], [-5.848, 4.548, 11.059], [-3.249, 3.249, 11.059], [1.949, 7.147, 11.059], [-3.249, 9.746, 11.059], [-0.65, 8.447, 11.059], [0.65, 4.548, 11.059], [-4.548, 7.147, 11.059], [-1.949, 5.848, 11.059], [-1.3, 3.898, 9.023], [1.3, 2.599, 9.023], [-3.898, 5.198, 9.023], [-2.599, 1.3, 9.023], [0.0, 0.0, 9.023], [-5.198, 2.599, 9.023], [0.0, 6.497, 9.023], [2.599, 5.198, 9.023], [-2.599, 7.797, 9.023], [-1.949, 5.848, 7.044], [0.65, 4.548, 7.044], [-4.548, 7.147, 7.044], [-3.249, 3.249, 7.044], [-0.65, 1.949, 7.044], [-5.848, 4.548, 7.044], [-0.65, 8.447, 7.044], [1.949, 7.147, 7.044], [-3.249, 9.746, 7.044]]}}], "notes_on_the_results": {"notes": ["in the slab's own method the sheet's conduction edge lies at −0.40 eV from the Fermi level, so with 0.1 eV of smearing electrons enter that band and hold the Fermi level there; the electron barrier uses HSE06's edge with its spin–orbit shift, which lies at −0.18 eV from that one", "a negative electron barrier means that there is none, and its size is overstated, by up to 0.18 eV, since in the slab's own method, which has no spin–orbit coupling, that band begins to fill so much later"]}, "run_times": ["starting structure from the learned potential PET-MAD, 2 runs (75 to 84 atoms): 25 to 30 s each on 16 vCPUs (AMD EPYC).", "r²SCAN+rVV10 relaxation in our DFT code, 2 runs (75 to 84 atoms): 290 to 438 s each on 16 vCPUs (AMD EPYC).", "r²SCAN+rVV10 single point in our DFT code, 2 runs (75 to 84 atoms): 158 to 486 s each on 60 vCPUs (AMD EPYC).", "r²SCAN+rVV10 single points on the whole and its two parts in our DFT code, 2 runs (75 to 84 atoms): 136 to 222 s each on 16 vCPUs (AMD EPYC).", "single point in r²SCAN+rVV10, in our DFT code (45 atoms): 84 s on 8 vCPUs (AMD EPYC).", "single point in r²SCAN+rVV10, in our DFT code (54 atoms): 51 s on 16 vCPUs (AMD EPYC).", "HSE06 run on the free sheet of BiOBr for its spin–orbit shifts, without the coupling, started from r²SCAN, in our DFT code (6 atoms): 557 s on 16 vCPUs (Intel Xeon).", "HSE06 run on the free sheet of BiOBr for its spin–orbit shifts, with the coupling, started from r²SCAN, in our DFT code (6 atoms): 3,389 s on 16 vCPUs (Intel Xeon)."]}